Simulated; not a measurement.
{"formula": "SrAu2Si", "space_group": "Cmcm", "property": "Mössbauer parameters", "of": {"nucleus": "197Au"}, "method": {"name": "r²SCAN", "program": "dft", "known_error": "Those of linear gold(I) were 11 to 38% too small, and those of square-planar gold(III) up to 1.9 mm/s off, most of all where the measured one is near zero."}, "notes": ["Spin–orbit coupling is left out, which can move the gradients at and beside Au. In our tests it moved some heavy elements' by next to nothing, and Bi's in Bi₂Se₃ by over half.", "The line was fitted to shifts from −1.47 to +2.45 mm/s, so one outside that range may be further off."], "structure": {"cell": {"a": 4.203, "b": 11.411, "c": 7.211}, "sites": [["Sr", "4c", 0, 0.0414, 0.25], ["Au", "8f", 0, 0.3393, 0.0547], ["Si", "4c", 0, 0.7609, 0.25]], "relaxed_in": "r²SCAN", "starting_structure": "a calculated one from the Alexandria database"}, "values": {"sites": {"Au": {"isomer_shift_mm_per_s": null, "quadrupole_splitting_mm_per_s": -2.44, "Vzz_1e21_V_per_m2": -22.0, "asymmetry": 0.54, "Vzz_axis": "along c"}}}, "ground_state": {"method": "r²SCAN", "program": "dft", "energy_above_hull_meV_per_atom": 109, "magnetic_order": "none"}, "notes_on_the_results": {"notes": ["The parameters are for atoms at rest. Velocities are for the γ ray of 77.3 keV. The splitting has the sign of eQVzz, for the ground level's tabulated quadrupole moment Q of +547 mb (Stone, IAEA, INDC(NDS)-0833, 2021).", "At Au the isomer shift comes out as +3.73 mm/s.", "By Löwdin's projections in the DFT code, Au's d orbitals hold 9.60 electrons, and dxy + dx²−y² − (dxz + dyz)/2 − dz² is +0.08, with z along the axis of Vzz. These counts move charge from anions to cations, so they compare only between sites with like neighbours, and to about 0.03 electron. A positive imbalance makes Vzz more positive, but uneven p orbitals, which aren't counted, often outweigh it.", "The isomer shift is against a source in Pt, from the density at the nucleus by a straight line that is fitted to the measured shifts of 12 sites. It misses those by nearly a fifth of their range, so the shift isn't given as a value."]}, "run_times": {"this_property": ["r²SCAN single point with electric field gradients (8 atoms, 2,400 k-points): 2.5 min on 4 vCPUs (Intel Xeon).", "r²SCAN single point with electric field gradients on a coarser k-mesh as a check (8 atoms, 1,120 k-points): 98 s on 4 vCPUs (Intel Xeon).", "r²SCAN single point (8 atoms, 540 k-points): 19 s on 4 vCPUs (AMD EPYC).", "Together these used 18 vCPU-minutes."]}}